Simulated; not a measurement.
{"formula": "Na4PaU3S8", "space_group": "R-3m", "property": "magnetic ground state among collinear orders", "method": {"name": "r²SCAN", "program": "dft", "known_error": "On compounds of Ce, Yb and the actinides in our tests, it told rightly whether a magnet has a net moment or is an antiferromagnet in 29 of 41, and gave moments to 30 of 43 that have no magnetic order. Its competing phases and elements may have used any of our builds. Put on one zero, their energies agreed within 0.13 meV per atom in nine of ten, but about one magnetic run in fifty ended in another state."}, "notes": ["The moments are spins alone, and a site's is that within a sphere whose radius is about 0.4 of its atom's shortest bond.", "The values with spin–orbit coupling rest on a further run, with no atom moved and the spins started along c. All the others leave it out. A small change in an actinide's spin doesn't show that the coupling matters little.", "Few compounds of Pa have been made, so a missing competing phase is likelier than usual.", "A partly filled 5f shell has several states in r²SCAN, and a calculation can end in one that is up to 0.1 eV per atom above the lowest, with another gap and another ranking of the magnetic orders.", "The moments on protactinium and uranium are the spins alone, without the orbital moment, which opposes the spin and is usually as large or larger. The real moments on protactinium and uranium, and their order, may be quite different, or they may vanish.", "r²SCAN puts the filled 5f levels of protactinium and uranium too high and the empty ones too low, which can close a gap.", "r²SCAN can give a metal moments that are too large, or that the real one lacks, and can choose the wrong order."], "caution": "Some of these results are doubtful; see the notes after them.", "structure": {"cell": {"a": 8.001, "c": 20.26}, "sites": [["Na", "3a", 0, 0, 0], ["Na", "9e", 0.5, 0, 0], ["Pa", "3b", 0, 0, 0.5], ["U", "9d", 0.5, 0, 0.5], ["S", "6c", 0, 0, 0.246], ["S", "18h", 0.1646, 0.8354, 0.5788]], "relaxed_in": "r²SCAN", "starting_structure": "a calculated one from the Alexandria database"}, "values": {"magnetic_order": "antiferromagnetic", "kind_of_order_is_decided_in_this_method": false, "net_moment_μB_per_formula_unit": 0.0, "site_moments_μB": {"Pa": [1.16, -1.16], "U": [2.52, -2.52]}, "with_spin_orbit": {"sizes_of_spin_moments_μB": {"Pa": 1.06, "U": 2.37}}, "without_it_on_the_same_k_points": {"sizes_of_spin_moments_μB": {"Pa": 1.15, "U": 2.52}}, "list_of_orders": [{"order": "the ground state's order (spins opposed in none of the Pa–U pairs at 4.00 Å, none of the U–U pairs at 4.00 Å and all of the Pa–U pairs at 7.14 Å)", "energy_meV_per_magnetic_atom": -1.5}, {"order": "parallel spins", "energy_meV_per_magnetic_atom": 0}, {"order": "spins opposed in 1/3 of the Pa–U pairs at 4.00 Å, 1/3 of the U–U pairs at 4.00 Å and 5/6 of the Pa–U pairs at 7.14 Å", "energy_meV_per_magnetic_atom": 42}, {"order": "spins opposed in all of the Pa–U pairs at 4.00 Å, none of the U–U pairs at 4.00 Å and none of the Pa–U pairs at 7.14 Å (0.6 μB on Pa)", "energy_meV_per_magnetic_atom": 56}]}, "ground_state": {"method": "r²SCAN", "program": "dft", "energy_above_hull_meV_per_atom": 17}, "notes_on_the_results": {"notes": ["By their coarse meshes of k-points, the list's energies can be several meV off.", "The magnetic order is undecided, since the lowest states are too close to rank with confidence. One of them has a net moment of 11.0 μB per formula unit, and the values are for another. Spins are parallel out to 6.93 Å, and opposed in all of the Pa–U pairs at 7.14 Å and in all of the U–U pairs at 7.14 Å. The spins form alternating (001) layers, 6.8 Å apart.", "This is the lowest state found from 11 collinear starts. The list's distances and energies, per Pa or U atom, are from rougher runs with fewer k-points, on the structure relaxed from parallel spins. With the full k-points, and relaxed only where that promised a gain, this state lies 0.5 meV per Pa or U atom below parallel spins. Relaxing this order promised next to no gain, so its structure is the one to which the parallel start relaxed. The list leaves out further states, from +42 up.", "Spin–orbit coupling takes the ground state's density of states at the Fermi level from 0.39 to 0.48 per eV per atom."]}}